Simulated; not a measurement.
{"formula": "LaAu4Ge2", "space_group": "Cmmm", "property": "orbital make-up of the electronic states", "method": {"name": "r²SCAN, with Löwdin's projections of the states", "program": "our DFT code", "known_error": "In our tests on 61 crystals, our DFT code and VASP agreed within 0.05 eV on a centre and 1 point on a share nine times in ten, but another choice of orbitals often changes a share by 10 to 60% of itself, and typically moves a centre by 0.1 eV, or by 0.3 for an early metal's d and 0.7 for a metal's p."}, "notes": ["Our DFT code projects the states on free atoms' orbitals, made orthogonal by Löwdin's method, and our own script averages over energy, so counts and shares are approximate.", "A shell's centre is the mean energy of the middle 80% of its filled states, over all its element's atoms, and its marks are the means around their 10% and 90% points. Its count includes its share of the bonds, so a formally empty shell has one too.", "Energies are from the Fermi level, and states are counted down to −12 eV, or −17 for La 5d, Ge 4s and Ge 4p. A shell may have gaps between its marks, so its centre is a mean and needn't be a level. Weight in a distant band can pull a mark far out, and the centre too.", "Densities of states are of both spins, and are converged to about 5%, except beside narrow peaks and in dips. Those at the Fermi level are averaged over about 0.1 eV, so beside a steep edge they take in its tail.", "The rest of the states lies in shells that aren't named, such as most elements' outer s, or in no orbital, as between the atoms. Most metals' empty p shells aren't projected on, so their neighbours' counts and shares take in part of that weight.", "The d shell of La is wide enough to take in part of the neighbours' states, so its weight in the filled states and at the Fermi level can be too high.", "The f shell of La is empty in the free atom, so its count is mixed in from other states, and its weight in the filled states and at the Fermi level depends much on the projection.", "These states are calculated without spin–orbit coupling, which would split Au 5d."], "structure": {"cell": {"a": 4.5, "b": 13.901, "c": 4.494}, "sites": [["La", "2a", 0, 0, 0], ["Au", "4i", 0, 0.3187, 0], ["Au", "4j", 0, 0.178, 0.5], ["Ge", "4j", 0, 0.4098, 0.5]], "relaxed_in": "r²SCAN", "starting_structure": "a calculated one from the Alexandria database"}, "values": {"filled_shells": {"La 5d": {"electrons_per_atom": 2.1, "centre_eV": -2.93, "lower_mark_eV": -7.9, "upper_mark_eV": -0.4}, "La 4f": {"electrons_per_atom": 0.2, "centre_eV": -2.22, "lower_mark_eV": -5.8, "upper_mark_eV": -0.2}, "Au 5d": {"electrons_per_atom": 9.7, "centre_eV": -4.83, "lower_mark_eV": -6.4, "upper_mark_eV": -3.1}, "Ge 4s": {"electrons_per_atom": 1.4, "centre_eV": -9.32, "lower_mark_eV": -11.3, "upper_mark_eV": -2.4}, "Ge 4p": {"electrons_per_atom": 3.0, "centre_eV": -4.0, "lower_mark_eV": -7.4, "upper_mark_eV": -0.9}}, "states_at_the_fermi_level_per_eV_per_atom": 0.29, "mean_states_per_eV_per_atom_in_ranges_from_the_fermi_level": {"−1.5 to 0 eV": 0.37, "−0.3 to 0 eV": 0.31, "0 to 0.3 eV": 0.28, "0 to 1.5 eV": 0.4}, "shares_at_the_fermi_level_percent": {"Ge 4p": 25, "La 5d": 20, "Au 5d": 15, "Ge 4s": 6, "La 4f": 6, "the rest": 28}, "states_at_the_fermi_level_per_eV_per_atom_of_its_element": {"La 5d": 0.41, "La 4f": 0.11, "Au 5d": 0.077, "Ge 4s": 0.062, "Ge 4p": 0.26}}, "ground_state": {"method": "r²SCAN", "program": "our DFT code", "energy_above_hull_meV_per_atom": 13, "magnetic_order": "none"}, "notes_on_the_results": {"notes": ["Within 1.5 eV of the Fermi level the density of states, per eV and atom and averaged over about 0.1 eV, is highest (0.90) at the upper end of that range. Within 1.5 eV of the Fermi level it is lowest (0.28) at +0.15 eV."]}, "run_times": {"this_property": ["Our DFT code, r²SCAN single point with density of states (7 atoms, 8×8×8 k-mesh, 15×15×15 k-mesh for the density of states): 24 s on 16 vCPUs (AMD EPYC)."]}}